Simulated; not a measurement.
{"formula": "SmHoY2N4", "space_group": "P2/m", "property": "band gap", "method": {"name": "HSE06, without phonons or spin–orbit coupling", "program": "our DFT code", "known_error": "In our tests on six semiconductors with 4f electrons in the core, HSE06's gap was narrower than the measured one, mostly an edge of absorption, by 0.35 eV on average and by up to 0.6."}, "notes": ["Real 4f levels can lie within the gap, and absorb light below it.", "Coordinates of k are in the reciprocal axes of the conventional cell.", "The remaining notes are on the crystal's structure and ground state.", "Sm and Ho are calculated as trivalent, with their 4f electrons held in the core, so those moments and levels are left out. Their PAW files are pslibrary's, regenerated with an added f projector that was set by agreement with VASP.", "Sm's empty 4f level may really lie below the conduction band, and narrow the gap."], "structure": {"cell": {"a": 6.034, "b": 3.483, "c": 6.034, "beta": 109.47}, "sites": [["Sm", "1a", 0, 0, 0], ["Ho", "1f", 0, 0.5, 0.5], ["Y", "1e", 0.5, 0.5, 0], ["Y", "1g", 0.5, 0, 0.5], ["N", "2m", 0.2508, 0, 0.7464], ["N", "2n", 0.2538, 0.5, 0.2553]], "relaxed_in": "r²SCAN", "starting_structure": "a calculated one from the Alexandria database"}, "values": {"band_gap_eV": 0.91, "gap_type": "direct", "valence_top_at": "Γ", "conduction_bottom_at": "Γ", "least_direct_gap_eV": 0.91}, "ground_state": {"method": "r²SCAN", "program": "our DFT code", "energy_above_hull_meV_per_atom": 13, "band_gap_eV": 0.41, "magnetic_order_without_4f_moments": "none"}, "notes_on_the_results": {"notes": ["The conduction bands are as low at the zone-boundary point k = (0.5, 0.5, −0.5), to within 0.01 eV."]}, "run_times": {"this_property": ["Our DFT code, HSE06 single point with band energies (8 atoms, 128 k-points, bands at 2 k-points): 1.7 min on 16 vCPUs (Intel Xeon)."]}}